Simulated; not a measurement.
{"formula": "La2Pt8Si", "space_group": "Amm2", "property": "Bader charges", "method": {"name": "r²SCAN, with Bader's analysis of the density", "program": "our DFT code", "known_error": "In our tests on over 100 crystals, our DFT code's and VASP's mean charges of an element differed by 0.01 e in the median, and by about 0.3 e at most, in perchlorates, where our DFT code's match a calculation with all the electrons."}, "notes": ["Sites are numbered by element in the order of the structure's list, and are given only where an element's atoms differ by 0.05 e or more.", "A Bader charge is not an oxidation state: in a salt it's usually smaller, and in an alloy it also counts how the atoms share the space.", "Our own script averages the atoms' charges, and gives any maximum of the density on a bond between two like atoms of a non-metal or metalloid to those atoms.", "Electrons between the atoms, as in an electride, count as an atom's unless the density has a maximum there.", "The values leave out spin–orbit coupling."], "structure": {"cell": {"a": 4.275, "b": 17.73, "c": 5.445}, "sites": [["La", "4d", 0, 0.1234, 0], ["Pt", "2a", 0, 0, 0.4925], ["Pt", "2b", 0.5, 0, 0.8557], ["Pt", "4d", 0, 0.2009, 0.5022], ["Pt", "4e", 0.5, 0.111, 0.4981], ["Pt", "4e", 0.5, 0.2504, 0.2541], ["Si", "2b", 0.5, 0, 0.2728]], "relaxed_in": "r²SCAN", "starting_structure": "a calculated one, made by putting other elements into a structure from the Materials Project or the Crystallography Open Database and relaxing it with the learned potential PET-OMat"}, "values": {"mean_charges_e": {"La": 1.77, "Pt": -0.66, "Si": 1.73}, "charges_of_unlike_sites_e": {"Pt1": -0.77, "Pt2": -1.32, "Pt3": -0.45, "Pt4": -0.75, "Pt5": -0.39}, "mean_basin_volumes_Å3": {"La": 19.8, "Pt": 19.8, "Si": 8.3}}, "ground_state": {"method": "r²SCAN", "program": "our DFT code", "energy_above_hull_meV_per_atom": 0, "magnetic_order": "none"}, "run_times": {"this_property": ["Our DFT code, r²SCAN single point with Bader charges (11 atoms, 432 k-points): 2.0 min on 4 vCPUs (AMD EPYC)."]}}